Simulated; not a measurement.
{"formula": "TaN", "space_group": "I4_1md", "property": "refractive index and optical absorption", "method": {"name": "r²SCAN by independent particles, moved to HSE06's gap, without excitons, local fields, phonons or spin–orbit coupling", "program": "dft", "known_error": "In our tests on 54 crystals with direct gaps over 1.2 eV, it missed the refractive index measured below the gap by 3% on average, while Abbe numbers were about a quarter too high, and absorption near the edge was often only half the measured."}, "notes": ["The onsets share the error of HSE06's gap. In our tests on 150 semiconductors to which it gave 1 to 4 eV, HSE06 missed the measured gap by 0.3 eV on average, and was up to about 1 eV too narrow in ionic ones.", "Coordinates of k are in the reciprocal axes of the conventional cell.", "The remaining notes are on the crystal's structure and ground state.", "With spin–orbit coupling a gap in r²SCAN is usually too narrow, so it needn't be nearer the real one than the gap without."], "caution": "Some of these results are doubtful; see the notes after them.", "values": {"refractive_index_at_long_wavelengths": 4.15, "electronic_permittivity": 17.2, "refractive_index_at_589_nm": 5.22, "refractive_index_at_589_nm_by_polarisation": {"across c": 5.34, "along c": 4.97}, "birefringence_at_long_wavelengths": 0.215, "birefringence_at_589_nm": 0.365, "abbe_number": null, "onset_of_direct_absorption_at_1_per_μm_eV": 1.43, "onset_above_band_gap_eV": 0.42, "onset_of_direct_absorption_at_10_per_μm_eV": 1.75, "direct_absorption_at_589_nm_per_μm": 19, "efficiency_of_an_ideal_solar_cell_0.5_μm_thick_by_direct_absorption_percent": 20.3}, "measured": ["Measured on TaN (phase not stated): refractive index 3.343 (film, at 632.8 nm).", "Measured on TaN (phase not stated): refractive index 3.538 (film, at 488 nm)."], "structure": {"cell": {"a": 2.901, "c": 10.239}, "sites": [["Ta", "4a", 0, 0, 0], ["N", "4a", 0, 0, 0.4185]], "relaxed_in": "r²SCAN", "starting_structure": "a calculated one from the Alexandria database"}, "ground_state": {"method": "r²SCAN", "program": "dft", "energy_above_hull_meV_per_atom": 60, "magnetic_order": "none"}, "notes_on_the_results": {"notes": ["Every transition is moved up by 0.35 eV, which makes the least direct gap 1.42 eV, as in HSE06. The band gap in HSE06 is 1.01 eV, and without phonons nothing is absorbed between the two.", "The transition across r²SCAN's least direct gap, at a point near k = (0.32, 0, 1), is allowed: its Kane energy 2|p|²/m is 2.12 eV, as a mean over polarisations (3.2 across c and 0.00 along c).", "Some polarisation reaches 1 per μm at 1.42 eV, and at 1.61 eV all of them do, a spread of 0.19 eV. By axis, it is first reached at 1.42 eV across c and 1.61 eV along c.", "Up to 8 eV, the mean ε₂, smoothed, has peaks of 27 at 2.7 eV and 14 at 6.9 eV.", "Light of 589 nm lies above the direct gap, so the index there is the real part of a complex one, which we haven't tested and which can change fast with the wavelength. The mean index rises by 0.0501 from 656 to 486 nm, for an Abbe number of 84.4, which doesn't count, since the crystal absorbs at or near those wavelengths.", "Sunlight (AM1.5G) offers 47.7 mA/cm² above the band gap of 1.01 eV, of which a film 500 nm thick on a mirror, with no reflection at its front, absorbs 31.2 by direct transitions. With only the radiative loss of a perfect absorber with that gap, a film's efficiency would be 20.3%. With so indirect a gap a real film also absorbs with a phonon's help, as silicon does, and could be far more efficient.", "Spin–orbit coupling, which is left out, narrows the least direct gap by 0.46 eV, and may move the onsets by as much. A solar cell's efficiency could be far from this one.", "The remaining notes are on the crystal's structure and ground state.", "The crystal lies 60 meV per atom above another structure of this formula, a measured one (COD 2106407) in space group P-62m.", "At its size, the gap in r²SCAN is typically 20 to 40% too narrow, by our tests, and can be under half the real one."]}, "run_times": {"this_property": ["HSE06 single point with band energies (4 atoms, 486 k-points, bands at 5 k-points): 16 s on 16 vCPUs (AMD EPYC).", "HSE06 single point (4 atoms, 486 k-points): 25 s on 16 vCPUs (AMD EPYC).", "r²SCAN single point with independent-particle optics, 2 runs (4 atoms, 800 k-points): 6 s (1 k-point for the optics, 16 empty bands) and 82 s (22 empty bands) on 4 vCPUs (AMD EPYC).", "Together these used 17 vCPU-minutes."]}}